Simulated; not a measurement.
{"formula": "MgGeBr4", "space_group": "C2/m", "property": "relaxed structure and formation energy", "method": {"name": "r²SCAN+rVV10", "program": "dft", "known_error": "On layered crystals in our tests, it missed measured formation enthalpies by 0.08 eV per atom and volumes by 1.9% on average. Its competing phases and elements may have used any of our builds. Put on one zero, their energies agreed within 0.13 meV per atom in nine of ten, but about one magnetic run in fifty ended in another state."}, "notes": ["A learned potential took the relaxation's first steps, and DFT finished it. No distortion of lower symmetry was looked for, except any that an order of spins or orbitals brings, so the crystal may be unstable against one.", "The hull is built from a list of measured and predicted phases of these elements, in the same method. Most of those were relaxed by a learned potential and then loosely by DFT, which in a few left the potential's cell as it was.", "A label such as Br1 counts that element's sites, in the structure's order.", "The formation energy is relative to hcp Mg, diamond Ge and solid Br₂.", "Our list of phases has no other structure of this formula, so none was compared.", "The gap of a halide in r²SCAN+rVV10 is typically 25 to 35% too narrow, by our tests."], "structure": {"cell": {"a": 14.239, "b": 3.901, "c": 6.854, "beta": 118.25}, "sites": [["Mg", "2a", 0, 0, 0], ["Ge", "2d", 0, 0.5, 0.5], ["Br", "4i", 0.1246, 0, 0.8053], ["Br", "4i", 0.3789, 0, 0.7249]], "relaxed_in": "r²SCAN+rVV10", "before_relaxation": {"source": "a calculated one from the Alexandria database", "space_group": "C2/m", "cell": {"a": 15.411, "b": 3.96, "c": 6.964, "beta": 115.84}, "sites": [["Mg", "2a", 0, 0, 0], ["Ge", "2d", 0, 0.5, 0.5], ["Br", "4i", 0.1132, 0, 0.7926], ["Br", "4i", 0.3904, 0, 0.7385]]}}, "values": {"formation_energy_eV_per_atom": -1.123, "energy_above_hull_meV_per_atom": 14, "cohesive_energy_eV_per_atom": 3.09, "band_gap_eV": 2.82, "gap_is_direct": false, "least_direct_gap_eV": 3.04, "density_g_per_cm3": 4.13, "volume_Å3_per_atom": 27.95, "magnetic_order": "none", "dimensions_of_bonding": 2, "is_polar": false, "nearest_neighbours_Å": {"Mg–Br": 2.68, "Ge–Br": 2.8}, "neighbours": {"Mg": "6 Br (2 at 2.68 and 4 at 2.69 Å) [MgBr₆ octahedron]", "Ge": "6 Br at 2.80 Å [GeBr₆ octahedron, angles 86 to 94°]", "Br1": "1 Mg at 2.68 Å and 2 Ge at 2.80 Å", "Br2": "2 Mg at 2.69 Å and 1 Ge at 2.80 Å"}, "shortest_distances_of_other_pairs_Å": {"Mg–Mg": 3.9, "Ge–Ge": 3.9, "Mg–Ge": 3.94}, "lowest_mixture_of_other_formulas": [{"formula": "GeBr2", "space_group": "P2_1/c", "share_of_atoms": 0.5, "formation_energy_eV_per_atom": -0.563, "structure_is_from": "the Materials Project"}, {"formula": "MgBr2", "space_group": "P-3m1", "share_of_atoms": 0.5, "formation_energy_eV_per_atom": -1.71, "structure_is_from": "the Materials Project"}], "energy_above_that_mixture_meV_per_atom": 14}, "notes_on_the_results": {"notes": ["Through its 6 Br, Mg shares edges with 2 Mg and 4 Ge. Through its 6 Br, Ge shares edges with 4 Mg and 2 Ge.", "The strongest bonds, judged by their lengths, form layers, and the shortest contact between those is Br–Br at 3.83 Å.", "No moments survive from a start with parallel spins.", "The band gap is indirect, from the zone-boundary point k = (0, 0, 0.5) to the zone-boundary point k = (1, 0, 0). The least direct gap lies at the zone-boundary point k = (0, 0, 0.5). Here k is in the reciprocal axes of the conventional cell."]}, "run_times": {"relaxation_and_ground_state": ["The learned potential PET-MAD, first guess at the structure, which DFT may not use (6 atoms): 19 s on 4 vCPUs (AMD EPYC).", "r²SCAN+rVV10 single point (6 atoms, 48 k-points, spin-polarised): 8 s on 4 vCPUs (Intel Xeon).", "r²SCAN+rVV10 relaxation (6 atoms, 48 k-points, 7 steps): 12 s on 4 vCPUs (Intel Xeon).", "r²SCAN+rVV10 relaxation (6 atoms, 240 k-points, 3 steps): 11 s on 16 vCPUs (Intel Xeon).", "r²SCAN+rVV10 single point with band energies, 2 runs (6 atoms, 60 k-points): 10 s (bands at 126 k-points) and 12 s (bands at 21 k-points) on 4 vCPUs (Intel Xeon).", "Together these used 7.0 vCPU-minutes."]}}